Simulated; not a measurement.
{"formula": "MgCdGe2As4", "space_group": "I-4", "property": "point defect", "of": {"defect": "O on As's site"}, "method": {"name": "r²SCAN+rVV10 supercell at one k-point, searched from several starting structures in PBEsol, corrected for its size, and set against HSE06's band edges", "program": "VASP 6.6.1, with our DFT code for the band edges and the permittivity, and pydefect 0.10.1 for the correction", "known_error": "Twenty donors' levels were 0.15 eV from measured ones on average, but the seven deeper than 0.1 eV were 0.4 off and the worst 1.4, and localised holes were up to 0.8 eV too deep; formation energies were 0.5 eV off for Schottky and Frenkel pairs, nearly all in halides, and a like calculation of neutral oxygen vacancies was 0.8 eV off."}, "notes": ["Charges from +1 to −1 were calculated, in a supercell of 48 atoms whose images lie 10.9 Å apart. There, at one mean-value k-point, away from Γ, VASP relaxed eleven defect structures with PBEsol, and then, with r²SCAN+rVV10, the best at each charge that the defect held. A relaxation stops, often at its first step in the second functional, once it is predicted to gain under 4 meV more in the first or 8 meV in the second, and that gain is counted. One that runs out of steps may have up to 50 meV left. The size correction (after Kumagai and Oba) uses a static permittivity of 13.7 to 13.9 by axis.", "O₂ is taken as no richer than at 1000 K and 1 bar, and all else is at 0 K."], "caution": "Some of these results are doubtful; see the notes after them.", "structure": {"cell": {"a": 5.949, "c": 11.142}, "sites": [["Mg", "2a", 0, 0, 0], ["Cd", "2c", 0, 0.5, 0.25], ["Ge", "2b", 0, 0, 0.5], ["Ge", "2d", 0, 0.5, 0.75], ["As", "8g", 0.2232, 0.2532, 0.6232]], "relaxed_in": "r²SCAN+rVV10", "starting_structure": "a calculated one from the Open Quantum Materials Database"}, "values": {"host_band_gap_eV": 1.11, "stable_charges": [1, 0, -1], "transition_levels": [{"charges": "+1/0", "above_valence_band_eV": null, "below_conduction_band_eV": null}, {"charges": "0/-1", "above_valence_band_eV": 0.54, "below_conduction_band_eV": 0.58, "kind": "hole localised at the defect"}], "formation_energy_with_fermi_level_at_valence_band_top_eV": {"+1": 2.92, "0": 3.2, "-1": 3.74}, "formation_energy_with_fermi_level_in_mid_gap_eV": 3.18, "growth_for_these_energies": {"favours_the_defect": "most", "chemical_potentials_from_elements_at_0_K_eV": {"O": -4.8, "As": -0.07}, "in_equilibrium_with": ["the phases into which the crystal would decompose, in its place", "solid GeAs₂ from the Materials Project", "solid GeAs from the Materials Project", "solid Mg₃As₂ from the Materials Project", "solid MgO from the Materials Project"]}, "unpaired_electrons": {"+1": 0, "0": 1, "-1": 0}}, "ground_state": {"method": "r²SCAN+rVV10", "program": "our DFT code", "energy_above_hull_meV_per_atom": 6, "magnetic_order": "none"}, "notes_on_the_results": {"notes": ["Aligned by the mean electrostatic potential, HSE06's valence-band top lies 0.16 eV below r²SCAN+rVV10's, and its conduction-band bottom 0.17 eV above r²SCAN+rVV10's, whose gap is 0.78 eV with the supercell's settings. Unless it is said below, a deep level stays put while those edges move, so its depth changes by that edge's shift.", "The level (+1/0) isn't settled, since if the localised hole comes out too deep, it comes out too near the valence band. The crossing (+1/−1) doesn't depend on that, and lies 0.41 eV above the valence-band top. At the level (0/−1) the hole is localised on a single Ge (one with 3 As neighbours). Its energy is taken from the orbital that it empties, in the distorted cell with that orbital filled, since r²SCAN would spread it out, and moves with the valence-band top from r²SCAN to HSE06. In our tests holes that spread this far over their neighbours came out 0.2 to 0.3 eV too deep in a cell of the usual size.", "At a charge of +1, it has 2 Ge at 1.99 Å and 1 Mg at 2.07 Å, where As had 2 Ge at 2.43 Å, 1 Mg at 2.60 Å and 1 Cd at 2.64 Å (of which 1 Cd is now 3.51 Å away), and lies 0.5 Å off the site. At a charge of −1, it has 1 Ge at 1.82 Å, 1 Mg at 1.94 Å and 1 Cd at 2.35 Å, where As had 2 Ge at 2.43 Å, 1 Mg at 2.60 Å and 1 Cd at 2.64 Å (of which 1 Ge is now 3.09 Å away), and lies 0.9 Å off the site. At a charge of 0 the defect has the localised hole. 33% of its orbital is on one Ge, with 27% in all on three As and 6% on one O nearby. The Ge's 3 bonds to As, of 2.48 to 2.54 Å, shorten by between 0.05 and 0.08 Å. The Ge moves 0.28 Å relative to those neighbours.", "These energies put the crystal 6 meV per atom above its competing phases of other formulas, which is within the functional's error, so it is taken as level with them, which narrows the chemical potentials' range or fixes them.", "The following capture's numbers are only for information, and aren't settled, since the carrier is loosely trapped, and in GaN such a one's emission came out 0.8 eV too low. At a charge of 0 the defect can capture an electron from the conduction-band bottom, which frees 0.58 eV. The atoms then move, by 3.3 amu^½ Å in mass-weighted distance, and give 0.36 eV to phonons, so the emission peaks at 0.22 eV. Of that relaxation, 0.03 eV is the correction for the cell's size, mostly for the ions' polarisation beyond it. The motion and its forces are only those within the cell. By the forces that set off that motion, the phonons' mean energy is 23 meV, and so the Huang–Rhys factor is 15. That makes the band 0.22 eV wide at half its height in the cold, and 0.33 eV at 300 K. The two states' parabolas cross 0.03 eV up, which is the classical barrier to capture without light. Any error in HSE06's gap passes into these energies.", "These numbers aren't settled, and are only for information. Counted from the valence-band top, the runs put the level (+1/0) at 0.29 eV.", "The charge 0 is stable by only 0.12 eV, which is within this method's error, so it may not be stable at all. Only the nearest neighbours are listed, so longer bonds may be left out.", "The remaining notes are on the crystal's structure and ground state.", "At its size, the gap in r²SCAN+rVV10 is typically 20 to 40% too narrow, by our tests, and can be under half the real one."]}, "run_times": {"this_property": ["Our DFT code, r²SCAN single point, 2 runs (8 atoms): 10 s (4×4×4 k-mesh) and 13 s (200 k-points) on 4 vCPUs.", "Our DFT code, r²SCAN single point with band energies, 3 runs (8 atoms): from 9 s (128 k-points, bands at 3 k-points) to 23 s (128 k-points, bands at 97 k-points) on 4 vCPUs, summing to 45 s.", "Our DFT code, HSE06 single point with band energies (8 atoms, 75 k-points, bands at 2 k-points): 60 s on 16 vCPUs (AMD EPYC).", "Our DFT code, r²SCAN DFPT Γ-point phonons, permittivity and Born charges with their ground state (8 atoms, 200 k-points, further k-points of its own for the field's response): 2.7 min on 16 vCPUs (AMD EPYC).", "pydefect, finite-size charge corrections, 13 runs: 2 to 4 s each on 4 vCPUs, summing to 32 s.", "Its runs, timed or not, include those on the perfect crystal, and any on an element, but not those behind its hull of competing phases."]}}